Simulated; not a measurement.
{"formula": "HfTi3Sb2", "space_group": "I4mm", "property": "relaxed structure and formation energy", "method": {"name": "r²SCAN", "program": "dft", "known_error": "On compounds other than oxides and halides in our tests, it missed measured formation enthalpies by 0.06 eV per atom and volumes by 1.6% on average. Its competing phases and elements may have used any of our builds. Put on one zero, their energies agreed within 0.13 meV per atom in nine of ten, but about one magnetic run in fifty ended in another state."}, "notes": ["A learned potential took the relaxation's first steps, and DFT finished it. No distortion of lower symmetry was looked for, except any that an order of spins or orbitals brings, so the crystal may be unstable against one.", "The values with spin–orbit coupling rest on a further run, with no atom moved. All the others leave it out.", "The hull is built from a list of measured and predicted phases of these elements, in the same method. Most of those were relaxed by a learned potential and then loosely by DFT, which in a few left the potential's cell as it was.", "In our tests the cohesive energies of 22 transition metals missed by 0.4 eV per atom on average, and a compound carries its elements' errors in proportion.", "The states at the Fermi level are averaged over about 0.1 eV.", "A label such as Ti1 counts that element's sites, in the structure's order.", "The formation energy is relative to hcp Hf, ω-Ti (lower in r²SCAN than its usual form) and rhombohedral Sb."], "caution": "Some of these results are doubtful; see the notes after them.", "values": {"formation_energy_eV_per_atom": -0.548, "energy_above_hull_meV_per_atom": 22, "cohesive_energy_eV_per_atom": 4.8, "band_gap_eV": 0.0, "states_at_fermi_level_per_eV_per_atom": 0.67, "unenhanced_sommerfeld_coefficient_mJ_per_K2_per_mol_of_atoms": 1.58, "density_g_per_cm3": 8.01, "volume_Å3_per_atom": 19.54, "magnetic_order": "none", "list_of_orders": [{"order": "spins opposed in all of the Ti1–Ti2 pairs at 3.28 Å (0.2 μB on Ti)", "energy_meV_per_magnetic_atom": -4.4}, {"order": "no moments", "energy_meV_per_magnetic_atom": 0}], "formation_energy_with_spin_orbit_eV_per_atom": -0.547, "band_gap_with_spin_orbit_eV": 0.0, "states_at_fermi_level_with_spin_orbit_per_eV_per_atom": 0.67, "dimensions_of_bonding": 3, "is_polar": true, "nearest_neighbours_Å": {"Ti–Ti": 2.79, "Ti–Sb": 2.83, "Hf–Sb": 2.84}, "neighbours": {"Hf": "5 Sb (1 at 2.84 and 4 at 2.86 Å) and 8 Ti (4 at 3.33 and 4 at 3.58 Å)", "Ti1": "5 Sb (4 at 2.85 and 1 at 2.87 Å), 4 Ti at 3.28 Å and 4 Hf at 3.58 Å", "Ti2": "6 Ti (4 at 2.79 and 2 at 3.28 Å), 4 Sb (2 at 2.83 and 2 at 2.85 Å) and 2 Hf at 3.33 Å [distorted cuboctahedron]", "Sb1": "5 Ti (4 at 2.85 and 1 at 2.87 Å) and 4 Hf at 2.86 Å", "Sb2": "8 Ti (4 at 2.83 and 4 at 2.85 Å) and 1 Hf at 2.84 Å"}, "shortest_distances_of_other_pairs_Å": {"Hf–Hf": 3.94, "Sb–Sb": 3.94}, "lowest_mixture_of_other_formulas": [{"formula": "Ti2Sb", "space_group": "Cmce", "share_of_atoms": 0.5, "formation_energy_eV_per_atom": -0.551, "structure_is_from": "our own calculations"}, {"formula": "HfTiSb", "space_group": "Pnma", "share_of_atoms": 0.5, "formation_energy_eV_per_atom": -0.589, "structure_is_from": "OQMD"}], "energy_above_that_mixture_meV_per_atom": 22}, "structure": {"cell": {"a": 3.941, "c": 15.1}, "sites": [["Hf", "2a", 0, 0, 0], ["Ti", "2a", 0, 0, 0.3513], ["Ti", "4b", 0, 0.5, 0.1774], ["Sb", "2a", 0, 0, 0.5414], ["Sb", "2a", 0, 0, 0.8116]], "relaxed_in": "r²SCAN", "before_relaxation": {"source": "a calculated one, made by putting other elements into a structure from the Materials Project or the Crystallography Open Database and relaxing it with the learned potential PET-OMat", "space_group": "I4mm", "cell": {"a": 3.985, "c": 14.986}, "sites": [["Hf", "2a", 0, 0, 0], ["Ti", "2a", 0, 0, 0.3437], ["Ti", "4b", 0, 0.5, 0.1726], ["Sb", "2a", 0, 0, 0.5352], ["Sb", "2a", 0, 0, 0.8088]]}}, "notes_on_the_results": {"notes": ["Another structure of this formula, one from Alexandria in space group Pmc2_1, lies 4 meV per atom above the crystal, which counts as a tie, and has nearly the same volume.", "This is the lowest state found from eight collinear starts. The list's distances and energies, per Ti, are from rougher runs with fewer k-points, on the structure relaxed from parallel spins. With the two compared states relaxed and with the full k-points, the lowest of them loses its moments."]}, "run_times": {"relaxation_and_ground_state": ["The learned potential PET-MAD, first guess at the structure, which DFT may not use (6 atoms): 8 s on 4 vCPUs (AMD EPYC).", "r²SCAN single point, 13 runs: from 6 s (6 atoms, 400 k-points, light settings) to 1.9 min (12 atoms, 392 k-points, spin-polarised) on 4 vCPUs, summing to 6.5 min.", "r²SCAN single point, 3 runs (spin-polarised): from 19 s (6 atoms, 800 k-points) to 84 s (12 atoms, 392 k-points) on 16 vCPUs, summing to 2.2 min.", "r²SCAN single point (6 atoms, 400 k-points, spin-polarised, light settings): 4 s on one H100 GPU.", "r²SCAN relaxation (6 atoms, 400 k-points, 4 steps): 21 s on 4 vCPUs (Intel Xeon 6975P-C).", "r²SCAN single point with band energies (6 atoms, 400 k-points, bands at 172 k-points): 45 s on 4 vCPUs (Intel Xeon Platinum 8124M).", "r²SCAN single point with density of states (6 atoms, 144 k-points, 1,152-point k-mesh for the density of states): 9 s on 4 vCPUs (Intel Xeon 6975P-C).", "r²SCAN+SOC single point with density of states (6 atoms, 144 k-points, 1,152-point k-mesh for the density of states): 27 s on 4 vCPUs (AMD EPYC 9R45).", "Together these used 68 vCPU-minutes and 4 s of an H100."]}}